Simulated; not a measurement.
{"formula": "Gd3In", "space_group": "Pm-3m", "property": "electric field gradients and quadrupole couplings", "method": {"name": "r²SCAN", "program": "dft", "known_error": "In our tests on 74 crystals, none a known magnet or with a U, 83 quadrupole couplings lay typically 10% from the measured ones, but small ones can be far off, and in four salts with nearly degenerate d orbitals Fe's Mössbauer splittings were mostly 1.6 to 3 times too large."}, "notes": ["The gradients are for atoms at rest. Vzz is the tensor's principal value of largest size. A coupling is the size of eQVzz/h, for the isotope's tabulated quadrupole moment Q (Stone, IAEA, INDC(NDS)-0833, 2021).", "Spin–orbit coupling is left out, which can move the gradients at and beside Gd and In. In our tests it moved some heavy elements' by next to nothing, and Bi's in Bi₂Se₃ by over half.", "The gradient at Gd is less sure than the known error says: in our tests on three metals, Gd's was 0.4 to 1.6 times the measured one.", "The gradients are those of the magnetic state, whose order, uneven filling of the orbitals or slight distortion can give a site a gradient or an asymmetry that the structure's symmetry forbids. Where it makes a site's atoms differ, the largest is given. An NQR line leaves out the hyperfine field of that order, which would split it.", "The remaining notes are on the crystal's structure and ground state.", "r²SCAN can choose the wrong magnetic order in a metal."], "caution": "The crystal's structure or ground state is in some doubt; see the notes after the results.", "values": {"sites": {"Gd": {"Vzz_1e21_V_per_m2": 5.71, "asymmetry": 0.0, "Vzz_axis": "along ⟨100⟩", "isotope": "155Gd", "quadrupole_coupling_size_MHz": 175, "highest_NQR_line_MHz": 87.7}, "In": {"Vzz_1e21_V_per_m2": 0.0}}}, "structure": {"cell": {"a": 4.887}, "sites": [["Gd", "3c", 0, 0.5, 0.5], ["In", "1a", 0, 0, 0]], "relaxed_in": "r²SCAN", "starting_structure": "a calculated one from the Materials Project"}, "ground_state": {"method": "r²SCAN", "program": "dft", "energy_above_hull_meV_per_atom": 0, "magnetic_order": "ferromagnetic"}, "notes_on_the_results": {"notes": ["Among the atoms of Gd, Vzz lies along 3 different directions.", "The remaining notes are on the crystal's structure and ground state.", "Learned potentials relaxed some other structures of this formula and put them higher, and DFT didn't calculate them, so one may still be lower."]}, "run_times": {"this_property": ["r²SCAN single point with electric field gradients (4 atoms, 8,788 k-points, spin-polarised): 18 s on 16 vCPUs (AMD EPYC).", "r²SCAN single point with electric field gradients (4 atoms, 3,456 k-points, spin-polarised): 84 s on 4 vCPUs (Intel Xeon).", "Together these used 10 vCPU-minutes."]}}